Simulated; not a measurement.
{"material": "amorphous Sc₀.₈Zr₀.₂O₁.₆ on monolayer WSe₂", "family": "amorphous insulators on monolayer channels", "design": {"channel": "WSe2", "host": "Sc", "guest": "Zr", "share": 0.2, "nitrogen": 0}, "what": "one cell of amorphous Sc₀.₈Zr₀.₂O₁.₆", "formula": "Sc32Zr8O64", "method": "Quenched from the melt with the learned potential PET-MAD, which also gave the vibrations, and relaxed with its cell in r²SCAN (our DFT code). The gap with vibrations is from one snapshot, so its difference from the gap at rest is noisy. A gap is at Γ. It passes over one filled level for every 20 anions, and up to as many empty ones that are spread over fewer than ten atoms. Our DFT code is version 0.2.0, and VASP is version 6.6.1, in our patched build r10. PET-MAD gives forces in two ways, as the gradient of its energy and by a quicker direct prediction, which needn't agree with it. This cell was quenched with the gradient, and the glasses in the method's own check against measurements with the direct forces. The optical permittivity is from r²SCAN in VASP.", "check_against_measurements": {"summary": "This method failed its check, against 20 barriers for holes by photoemission on MoS₂ and WS₂ of one or more layers. A change of insulator was 1.31 eV off (root mean square), where 0.5 was allowed and predicting no change gives 1.28. The values were 1.0 eV off, and the worst, one each of TiO₂ and ZnO, 2.5 eV. Three changes of channel on silica were 0.95 eV off, against 0.57. Six conduction edges by internal photoemission were from 0.4 eV too low to 1.4 eV too high. These figures are from before hydrogen was tethered to the anions in the melt. The channel's gap, which the barrier for electrons subtracts, is unchecked, as are the density, the permittivity and the bonds.", "properties": {}}, "caveats": ["By our own rule, a cell is partly crystallised if its cations' strongest Bragg peak is over half a perfect crystal's. Glassy ones have 0.15 to 0.4 of it, and some lie between.", "The hybrid's gaps of these glasses can miss those of real films by about 2 eV either way. Silica's is 9.9 eV against a measured 8.9 (Afanas'ev and Stesmans, 2000)."], "quench_ps": 14.1, "partly_crystallised": false, "density_g_cm3": 4.179, "optical_permittivity_zz": 4.403, "gap_ev": {"r2scan": 4.427, "hse06": 5.618, "dielectric_dependent_pbe0": 6.156, "dielectric_dependent_pbe0_with_vibrations": 5.765}, "cations": {"Sc": {"anions_around": 6.125, "median_bond_angstrom": 2.133}, "Zr": {"anions_around": 6.75, "median_bond_angstrom": 2.129}}, "largest_force_left_ev_angstrom": 0.04, "structure_from_learned_potential": {"lattice_angstrom": [[10.837, 0.0, 0.0], [0.0, 10.837, 0.0], [0.0, 0.0, 10.837]], "sites_fractional": [["O", 0.3836, 0.8637, 0.2315], ["O", 0.6045, 0.426, 0.6356], ["O", 0.8684, 0.7675, 0.0551], ["O", 0.1131, 0.4085, 0.462], ["O", 0.286, 0.7448, 0.6396], ["O", 0.1599, 0.6512, 0.8683], ["Zr", 0.617, 0.9064, 0.8712], ["Zr", 0.7022, 0.714, 0.4143], ["Sc", 0.5161, 0.4929, 0.478], ["O", 0.2305, 0.1631, 0.7102], ["Sc", 0.4868, 0.4502, 0.9193], ["O", 0.0593, 0.6258, 0.368], ["O", 0.98, 0.9091, 0.8136], ["Sc", 0.9103, 0.2259, 0.5577], ["Sc", 0.2691, 0.5629, 0.662], ["O", 0.4861, 0.2778, 0.841], ["Sc", 0.5788, 0.6384, 0.724], ["Zr", 0.9458, 0.5204, 0.4875], ["O", 0.7398, 0.2071, 0.6618], ["O", 0.303, 0.6282, 0.2226], ["Sc", 0.857, 0.8023, 0.6815], ["Sc", 0.2266, 0.5126, 0.3414], ["Sc", 0.4011, 0.9092, 0.6204], ["O", 0.8979, 0.3346, 0.4057], ["O", 0.71, 0.7476, 0.7982], ["O", 0.3771, 0.0773, 0.3683], ["Sc", 0.7758, 0.1632, 0.2878], ["O", 0.117, 0.8782, 0.3346], ["O", 0.6452, 0.0504, 0.1936], ["O", 0.5958, 0.3712, 0.3561], ["Sc", 0.0282, 0.5257, 0.7777], ["O", 0.4976, 0.0635, 0.6863], ["O", 0.0864, 0.6797, 0.1071], ["O", 0.7667, 0.2691, 0.8955], ["Zr", 0.0219, 0.7798, 0.9454], ["O", 0.5329, 0.9024, 0.4939], ["Sc", 0.7504, 0.3881, 0.7437], ["O", 0.4978, 0.0315, 0.9502], ["O", 0.4137, 0.2946, 0.534], ["Sc", 0.2277, 0.2907, 0.5696], ["O", 0.0149, 0.4012, 0.9148], ["O", 0.6117, 0.1298, 0.4125], ["O", 0.6255, 0.8157, 0.2655], ["Sc", 0.4824, 0.7097, 0.1674], ["Sc", 0.3619, 0.1074, 0.8461], ["Sc", 0.7455, 0.6456, 0.9618], ["Sc", 0.5165, 0.9608, 0.3192], ["O", 0.3348, 0.532, 0.4951], ["O", 0.3408, 0.7267, 0.0217], ["O", 0.9374, 0.239, 0.1861], ["Sc", 0.7531, 0.8925, 0.1473], ["O", 0.4579, 0.2278, 0.1515], ["Sc", 0.283, 0.2822, 0.119], ["Sc", 0.8836, 0.3331, 0.0336], ["O", 0.7708, 0.8678, 0.5104], ["O", 0.9134, 0.6538, 0.8421], ["O", 0.3337, 0.4275, 0.0169], ["O", 0.9773, 0.159, 0.9554], ["O", 0.6249, 0.7926, 0.022], ["O", 0.2972, 0.3298, 0.3175], ["O", 0.6633, 0.5148, 0.8507], ["O", 0.5799, 0.6537, 0.5456], ["Sc", 0.5353, 0.2467, 0.6641], ["Sc", 0.2262, 0.5696, 0.0509], ["O", 0.8319, 0.5166, 0.0962], ["O", 0.4865, 0.812, 0.7675], ["O", 0.7469, 0.0192, 0.973], ["Zr", 0.0676, 0.292, 0.3106], ["O", 0.4125, 0.5723, 0.7941], ["Sc", 0.1135, 0.2554, 0.8419], ["Zr", 0.4622, 0.2396, 0.3448], ["O", 0.1026, 0.1709, 0.4684], ["Zr", 0.676, 0.4708, 0.2144], ["O", 0.0825, 0.6116, 0.6121], ["O", 0.5638, 0.5985, 0.3149], ["O", 0.1119, 0.9135, 0.0545], ["O", 0.2371, 0.1894, 0.9622], ["Sc", 0.2172, 0.8098, 0.1783], ["O", 0.8453, 0.0877, 0.4558], ["O", 0.9907, 0.1486, 0.7133], ["Sc", 0.3208, 0.7627, 0.8434], ["O", 0.1825, 0.4017, 0.7194], ["Sc", 0.2054, 0.0366, 0.381], ["O", 0.7453, 0.9696, 0.7324], ["O", 0.9122, 0.4122, 0.6546], ["O", 0.8051, 0.5586, 0.3389], ["O", 0.2686, 0.9403, 0.802], ["O", 0.8537, 0.7865, 0.2972], ["Sc", 0.0277, 0.0711, 0.1098], ["Sc", 0.9224, 0.9229, 0.3992], ["Sc", 0.935, 0.6456, 0.2101], ["Sc", 0.1205, 0.9973, 0.693], ["O", 0.7105, 0.2933, 0.1435], ["Sc", 0.6732, 0.0221, 0.556], ["O", 0.1313, 0.4227, 0.1862], ["O", 0.2336, 0.9505, 0.5444], ["O", 0.1592, 0.1443, 0.2203], ["O", 0.8876, 0.0119, 0.2248], ["Zr", 0.8417, 0.1057, 0.8286], ["Sc", 0.1431, 0.7694, 0.5102], ["O", 0.8347, 0.6495, 0.5635], ["Sc", 0.6037, 0.156, 0.0488], ["O", 0.5755, 0.5461, 0.075], ["O", 0.0081, 0.8753, 0.5722]]}, "structure_after_r2scan": {"lattice_angstrom": [[10.797, -0.02, 0.128], [-0.02, 10.968, 0.06], [0.128, 0.06, 10.714]], "sites_fractional": [["O", 0.3852, 0.862, 0.2306], ["O", 0.6065, 0.4226, 0.6342], ["O", 0.867, 0.7656, 0.0552], ["O", 0.1073, 0.4084, 0.4631], ["O", 0.2862, 0.746, 0.6385], ["O", 0.1619, 0.6482, 0.866], ["Zr", 0.6158, 0.9049, 0.8739], ["Zr", 0.7023, 0.7147, 0.4154], ["Sc", 0.5149, 0.4921, 0.4812], ["O", 0.232, 0.1656, 0.7088], ["Sc", 0.4871, 0.4479, 0.9176], ["O", 0.0589, 0.6252, 0.3662], ["O", 0.9804, 0.9112, 0.8146], ["Sc", 0.9101, 0.2255, 0.5567], ["Sc", 0.2676, 0.5652, 0.6676], ["O", 0.4882, 0.2777, 0.8384], ["Sc", 0.5814, 0.6404, 0.7256], ["Zr", 0.9424, 0.5207, 0.4875], ["O", 0.7408, 0.2047, 0.6649], ["O", 0.3028, 0.6289, 0.2238], ["Sc", 0.8575, 0.8028, 0.6814], ["Sc", 0.2245, 0.5118, 0.3431], ["Sc", 0.4009, 0.9101, 0.6199], ["O", 0.8952, 0.3353, 0.4056], ["O", 0.7103, 0.7484, 0.8012], ["O", 0.3785, 0.0782, 0.3627], ["Sc", 0.7769, 0.1619, 0.2882], ["O", 0.1188, 0.8801, 0.335], ["O", 0.6456, 0.0521, 0.1941], ["O", 0.5919, 0.3741, 0.357], ["Sc", 0.0242, 0.525, 0.778], ["O", 0.4973, 0.0635, 0.6838], ["O", 0.0869, 0.6811, 0.1059], ["O", 0.7587, 0.26, 0.9032], ["Zr", 0.0223, 0.7796, 0.9448], ["O", 0.5349, 0.904, 0.4925], ["Sc", 0.7465, 0.3823, 0.7477], ["O", 0.5004, 0.0353, 0.9496], ["O", 0.4152, 0.2942, 0.5322], ["Sc", 0.2284, 0.2965, 0.5663], ["O", 0.0092, 0.3986, 0.9135], ["O", 0.6121, 0.1356, 0.4166], ["O", 0.6269, 0.8169, 0.2666], ["Sc", 0.4851, 0.7096, 0.1677], ["Sc", 0.3625, 0.1072, 0.8449], ["Sc", 0.7456, 0.645, 0.9623], ["Sc", 0.516, 0.9605, 0.3157], ["O", 0.3307, 0.524, 0.4991], ["O", 0.3405, 0.7279, 0.021], ["O", 0.9401, 0.2362, 0.1865], ["Sc", 0.7549, 0.8939, 0.1464], ["O", 0.4613, 0.2333, 0.1471], ["Sc", 0.2855, 0.2813, 0.1177], ["Sc", 0.8803, 0.3293, 0.0362], ["O", 0.7711, 0.8674, 0.5113], ["O", 0.9149, 0.6572, 0.8414], ["O", 0.3309, 0.428, 0.0142], ["O", 0.9754, 0.1585, 0.9547], ["O", 0.6218, 0.7901, 0.0254], ["O", 0.2937, 0.3269, 0.32], ["O", 0.6659, 0.5144, 0.85], ["O", 0.5749, 0.6535, 0.5466], ["Sc", 0.5382, 0.2445, 0.6587], ["Sc", 0.2268, 0.5705, 0.0514], ["O", 0.8321, 0.516, 0.0956], ["O", 0.4876, 0.8125, 0.7672], ["O", 0.7484, 0.0116, 0.9748], ["Zr", 0.068, 0.2922, 0.3104], ["O", 0.4141, 0.573, 0.7944], ["Sc", 0.1131, 0.2561, 0.8407], ["Zr", 0.4633, 0.2402, 0.3445], ["O", 0.1032, 0.173, 0.4691], ["Zr", 0.6756, 0.4722, 0.2151], ["O", 0.0818, 0.6127, 0.6114], ["O", 0.5654, 0.6003, 0.3152], ["O", 0.113, 0.9122, 0.0529], ["O", 0.2355, 0.189, 0.9628], ["Sc", 0.2184, 0.8097, 0.1765], ["O", 0.8469, 0.0868, 0.4558], ["O", 0.9916, 0.1499, 0.7122], ["Sc", 0.3198, 0.7648, 0.8423], ["O", 0.1802, 0.4028, 0.7194], ["Sc", 0.2057, 0.0393, 0.3799], ["O", 0.7449, 0.9689, 0.7326], ["O", 0.9085, 0.4135, 0.6567], ["O", 0.8042, 0.5584, 0.3412], ["O", 0.2699, 0.9419, 0.8002], ["O", 0.8566, 0.7855, 0.298], ["Sc", 0.0329, 0.0714, 0.1071], ["Sc", 0.9237, 0.9218, 0.398], ["Sc", 0.9345, 0.6448, 0.2104], ["Sc", 0.1213, 0.0003, 0.6925], ["O", 0.7124, 0.2936, 0.1493], ["Sc", 0.6733, 0.0209, 0.5565], ["O", 0.1322, 0.4254, 0.1868], ["O", 0.2343, 0.9518, 0.5439], ["O", 0.161, 0.1452, 0.2189], ["O", 0.8886, 0.0106, 0.2223], ["Zr", 0.8413, 0.1024, 0.829], ["Sc", 0.1439, 0.77, 0.5109], ["O", 0.8324, 0.651, 0.5655], ["Sc", 0.6081, 0.1587, 0.0444], ["O", 0.5743, 0.5447, 0.0747], ["O", 0.0082, 0.8754, 0.5723]]}, "run_times": ["r²SCAN and HSE06 on the channel in our DFT code, 2 runs (3 to 12 atoms): 24 to 45 s each on 16 vCPUs (AMD EPYC, Intel Xeon).", "melt and quench of the film with PET-MAD, 16 runs (142 atoms): 1,875 to 2,496 s each on 4 vCPUs (AMD EPYC).", "relaxation of the sheet on the film with PET-MAD and D3, 16 runs (178 atoms): 267 to 753 s each on 4 vCPUs (AMD EPYC, Intel Xeon).", "r²SCAN+rVV10 relaxation of the stack in our DFT code, 16 runs (178 atoms): 90 to 401 s each on 16 vCPUs (AMD EPYC, Intel Xeon).", "melt, quench and vibrations of the glass with PET-MAD, on its energy's gradient, 6 runs (104 atoms): 3,271 to 3,430 s each on 4 vCPUs (AMD EPYC).", "r²SCAN relaxation of the glass in our DFT code, 6 runs (104 atoms): 71 to 165 s each on 16 vCPUs (AMD EPYC, Intel Xeon).", "levels of the glass in our DFT code, once with HSE06 and twice with dielectric-dependent PBE0, 6 runs (104 atoms): 218 to 514 s each on 16 vCPUs (AMD EPYC, Intel Xeon)."]}